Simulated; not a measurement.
{"formula": "La2SeS2", "space_group": "Immm", "property": "refractive index and optical absorption", "method": {"name": "r²SCAN+rVV10 by independent particles, moved to HSE06's gap, without excitons, local fields, phonons or spin–orbit coupling", "program": "dft", "known_error": "In our tests on 54 crystals with direct gaps over 1.2 eV, it missed the refractive index measured below the gap by 3% on average, while Abbe numbers were about a quarter too high, and absorption near the edge was often only half the measured."}, "notes": ["r²SCAN+rVV10 misplaces the f levels of La, so the transitions from or to them are unreliable.", "The onsets share the error of HSE06's gap. In our tests on 150 semiconductors to which it gave 1 to 4 eV, HSE06 missed the measured gap by 0.3 eV on average, and was up to about 1 eV too narrow in ionic ones.", "Coordinates of k are in the reciprocal axes of the conventional cell.", "The remaining notes are on the crystal's structure and ground state.", "The gap in r²SCAN+rVV10 is typically 20 to 30% too narrow, by our tests."], "caution": "The crystal's structure or ground state is in some doubt; see the notes after the results.", "structure": {"cell": {"a": 4.32, "b": 5.553, "c": 13.744}, "sites": [["La", "4i", 0, 0, 0.1563], ["Se", "2b", 0, 0.5, 0.5], ["S", "4j", 0.5, 0, 0.2936]], "relaxed_in": "r²SCAN+rVV10", "starting_structure": "a calculated one from the Alexandria database"}, "values": {"refractive_index_at_long_wavelengths": 2.29, "electronic_permittivity": 5.26, "refractive_index_at_589_nm": 2.44, "refractive_index_at_589_nm_by_polarisation": {"along a": 2.51, "along b": 2.38, "along c": 2.41}, "birefringence_at_long_wavelengths": 0.1, "birefringence_at_589_nm": 0.132, "abbe_number": 11, "onset_of_direct_absorption_at_1_per_μm_eV": 3.29, "onset_above_band_gap_eV": 0.31, "onset_of_direct_absorption_at_10_per_μm_eV": 3.53, "direct_absorption_at_589_nm_per_μm": 0, "efficiency_of_an_ideal_solar_cell_0.5_μm_thick_by_direct_absorption_percent": 2.1}, "ground_state": {"method": "r²SCAN+rVV10", "program": "dft", "energy_above_hull_meV_per_atom": 111, "magnetic_order": "none"}, "notes_on_the_results": {"notes": ["Every transition is moved up by 0.52 eV, which makes the least direct gap 3.06 eV, as in HSE06. The band gap in HSE06 is 2.99 eV, and without phonons nothing is absorbed between the two.", "The transition across r²SCAN+rVV10's least direct gap, at the zone-boundary point k = (0, 0, 1), is forbidden or nearly so: its Kane energy 2|p|²/m is under 0.01 eV. The first transition at that point whose mean Kane energy is 1 eV or more lies 0.37 eV higher.", "Some polarisation reaches 1 per μm at 3.27 eV, and at 3.39 eV all of them do, a spread of 0.12 eV. By axis, it is first reached at 3.39 eV along a, 3.38 eV along b and 3.27 eV along c.", "Up to 10 eV, the mean ε₂, smoothed by 0.1 eV, has peaks of 7.7 at 4.5 eV, 6.6 at 6.0 eV and 7.1 at 7.4 eV.", "Sunlight (AM1.5G) offers 1.9 mA/cm² above the band gap of 2.99 eV, of which a film 500 nm thick on a mirror, with no reflection at its front, absorbs 0.9 by direct transitions. With only the radiative loss of a perfect absorber with that gap, a film's efficiency would be 2.1%.", "The remaining notes are on the crystal's structure and ground state.", "The crystal lies 111 meV per atom above another structure of this formula, one from our own calculations in space group Pnma."]}, "run_times": {"this_property": ["HSE06 single point with band energies (5 atoms, 64 k-points, bands at 4 k-points): 13 s on 16 vCPUs (AMD EPYC).", "r²SCAN+rVV10 single point with independent-particle optics (5 atoms, 120 k-points, 60-point k-mesh for the optics, 79 bands, k·p interpolation between the k-points): 20 s on 4 vCPUs (AMD EPYC).", "r²SCAN+rVV10 single point with independent-particle optics (5 atoms, 120 k-points, 1 k-point for the optics, 37 empty bands): 11 s on 4 vCPUs (AMD EPYC).", "Together these used 5.5 vCPU-minutes."]}}